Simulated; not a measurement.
{"formula": "NaMgIn2Br5", "space_group": "Cmc2_1", "property": "orbital make-up of the electronic states", "method": {"name": "r²SCAN+rVV10, with Löwdin's projections of the states", "program": "our DFT code", "known_error": "In our tests on 61 crystals, our DFT code and VASP agreed within 0.05 eV on a centre and 1 point on a share nine times in ten, but another choice of orbitals often changes a share by 10 to 60% of itself, and typically moves a centre by 0.1 eV, or by 0.3 for an early metal's d and 0.7 for a metal's p."}, "notes": ["Our DFT code projects the states on free atoms' orbitals, made orthogonal by Löwdin's method, and our own script averages over energy, so counts and shares are approximate.", "A shell's centre is the mean energy of the middle 80% of its filled states, over all its element's atoms, and its marks are the means around their 10% and 90% points. Its count includes its share of the bonds, so a formally empty shell has one too.", "Energies are from the valence-band top, and states are counted down to −17 eV. A shell may have gaps between its marks, so its centre is a mean and needn't be a level. Weight in a distant band can pull a mark far out, and the centre too.", "The shares of the highest filled and the lowest empty state are means over any states that are degenerate with them. Those within 0.3 eV can differ, since a flatter band nearby can outweigh that state.", "The rest of the states lies in shells that aren't named, such as most elements' outer s, or in no orbital, as between the atoms. Most metals' empty p shells aren't projected on, so their neighbours' counts and shares take in part of that weight.", "These states are calculated without spin–orbit coupling, which would split Br 4p and In 5p.", "The remaining notes are on the crystal's structure and ground state.", "The gap of a halide in r²SCAN+rVV10 is typically 25 to 35% too narrow, by our tests."], "values": {"filled_shells": {"In 5s": {"electrons_per_atom": 1.9, "centre_eV": -2.61, "lower_mark_eV": -4.9, "upper_mark_eV": -0.4}, "In 5p": {"electrons_per_atom": 0.9, "centre_eV": null, "lower_mark_eV": null, "upper_mark_eV": -1.7}, "Br 4p": {"electrons_per_atom": 5.6, "centre_eV": -2.71, "lower_mark_eV": -4.3, "upper_mark_eV": -1.5}}, "shares_within_0.3_eV_of_the_valence_band_top_percent": {"Br 4p": 50, "In 5s": 45, "In 5p": 3, "the rest": 2}, "shares_within_0.3_eV_of_the_conduction_band_bottom_percent": {"In 5p": 81, "Br 4p": 8, "In 5s": 1, "the rest": 10}, "shares_of_the_highest_filled_state_percent": {"Br 4p": 50, "In 5s": 46, "In 5p": 2, "the rest": 1}, "shares_of_the_lowest_empty_state_percent": {"In 5p": 83, "Br 4p": 6, "the rest": 11}}, "structure": {"cell": {"a": 4.014, "b": 18.106, "c": 14.964}, "sites": [["Na", "4a", 0, 0.0304, 0], ["Mg", "4a", 0, 0.2836, 0.4309], ["In", "4a", 0, 0.3588, 0.1574], ["In", "4a", 0, 0.4101, 0.7921], ["Br", "4a", 0, 0.0102, 0.6763], ["Br", "4a", 0, 0.1362, 0.4621], ["Br", "4a", 0, 0.1912, 0.0481], ["Br", "4a", 0, 0.2332, 0.8088], ["Br", "4a", 0, 0.4282, 0.3835]], "relaxed_in": "r²SCAN+rVV10", "starting_structure": "a calculated one from the Alexandria database"}, "ground_state": {"method": "r²SCAN+rVV10", "program": "our DFT code", "energy_above_hull_meV_per_atom": 67, "magnetic_order": "none"}, "notes_on_the_results": {"notes": ["Part of In 5p lies far down, among the s bands, which pull its lower mark down to −14.9 eV, and can pull its centre too, which comes out at −4.83 eV, so neither is given as a value."]}, "run_times": {"this_property": ["Our DFT code, r²SCAN+rVV10 single point with density of states (18 atoms, 147 k-points, 784-point k-mesh for the density of states): 4.2 min on 16 vCPUs (Intel Xeon)."]}}